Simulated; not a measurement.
{"formula": "Ce6O5N", "space_group": "C2/m", "property": "magnetic ground state among collinear orders", "method": {"name": "r²SCAN", "program": "dft", "known_error": "On compounds of Ce, Yb and the actinides in our tests, it told rightly whether a magnet has a net moment or is an antiferromagnet in 29 of 41, and gave moments to 30 of 43 that have no magnetic order. Its competing phases and elements may have used any of our builds. Put on one zero, their energies agreed within 0.13 meV per atom in nine of ten, but about one magnetic run in fifty ended in another state."}, "notes": ["The moments are spins alone, and a site's is that within a sphere whose radius is about 0.4 of its atom's shortest bond.", "A label such as Ce1 counts that element's sites, in the structure's order.", "r²SCAN leaves the 4f electron of trivalent Ce at the Fermi level, which can make an insulator a metal. A partly filled 4f shell has several states in r²SCAN, and a calculation can end in one that is up to 0.1 eV per atom above the lowest.", "Without a U, r²SCAN can turn an insulating oxide or halide with moments into a metal.", "r²SCAN can give a metal moments that are too large, or that the real one lacks, and can choose the wrong order.", "The moment on Ce is the spin alone, without the orbital moment, which opposes the spin and is usually larger."], "caution": "Some of these results are doubtful; see the notes after them.", "structure": {"cell": {"a": 6.162, "b": 10.674, "c": 6.156, "beta": 109.51}, "sites": [["Ce", "4i", 0.2514, 0, 0.7474], ["Ce", "8j", 0.2485, 0.3345, 0.7491], ["O", "2a", 0, 0, 0], ["O", "4g", 0, 0.3361, 0], ["O", "4h", 0, 0.1671, 0.5], ["N", "2d", 0, 0.5, 0.5]], "relaxed_in": "r²SCAN", "starting_structure": "a calculated one from the Alexandria database"}, "values": {"magnetic_order": "antiferromagnetic", "kind_of_order_is_decided_in_this_method": true, "net_moment_μB_per_formula_unit": 0.0, "site_moments_μB": {"Ce1": [0.72, -0.72], "Ce2": [0.73, -0.73]}, "list_of_orders": [{"order": "spins opposed in half of the Ce1–Ce2 pairs at 3.53 Å, 1/3 at 3.57 Å, all of the Ce1–Ce1 pairs at 4.99 Å, all of the Ce2–Ce2 pairs at 5.00 Å, all at 5.03 Å, 2/5 of the Ce1–Ce1 pairs at 6.16 Å and none at 6.19 Å", "energy_meV_per_magnetic_atom": -8.6}, {"order": "the ground state's order (spins opposed in half of the Ce1–Ce2 pairs at 3.53 Å, 1/3 at 3.57 Å, all of the Ce1–Ce1 pairs at 4.99 Å, all of the Ce2–Ce2 pairs at 5.00 Å, all at 5.03 Å, 1/5 of the Ce1–Ce1 pairs at 6.16 Å and all at 6.19 Å)", "energy_meV_per_magnetic_atom": -7.5}, {"order": "spins opposed in half of the Ce1–Ce2 pairs at 3.53 Å, 2/3 at 3.57 Å, all of the Ce1–Ce1 pairs at 4.99 Å, all of the Ce2–Ce2 pairs at 5.00 Å, all at 5.03 Å, 2/5 of the Ce1–Ce1 pairs at 6.16 Å and none at 6.19 Å", "energy_meV_per_magnetic_atom": -4.5}, {"order": "spins opposed in all of the Ce1–Ce2 pairs at 3.53 Å, all at 3.57 Å, none of the Ce1–Ce1 pairs at 4.99 Å, none of the Ce2–Ce2 pairs at 5.00 Å, none at 5.03 Å, none of the Ce1–Ce1 pairs at 6.16 Å and none at 6.19 Å", "energy_meV_per_magnetic_atom": 0}]}, "ground_state": {"method": "r²SCAN", "program": "dft", "energy_above_hull_meV_per_atom": 0}, "notes_on_the_results": {"notes": ["By their coarse meshes of k-points, the list's energies can be several meV off.", "Spins are opposed in half of the Ce1–Ce2 pairs at 3.53 Å and in half of the Ce2–Ce2 pairs at 3.53 Å. The spins form alternating (001) layers, 2.9 Å apart. The pairs that O or N bridges at over 140° are Ce–N–Ce at 5.00 Å (180°), all opposed; and Ce–O–Ce at 5.03 Å (179 to 180°) and 5.07 Å (180°), all opposed.", "No state is clearly lower than this one, of those found from 27 collinear starts. The list's distances and energies, per Ce, are from rougher runs with fewer k-points, on the structure relaxed from parallel spins. With the two compared states relaxed and with the full k-points, this state lies 8.4 meV per Ce below the state that parallel spins led to. Some spins of a parallel start turned over by themselves, so there is no relaxed parallel state to compare with. The list leaves out further states, from −4.4 up."]}}